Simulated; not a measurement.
{"formula": "Ni8Si2P", "space_group": "Immm", "property": "Bader charges", "method": {"name": "r²SCAN, with Bader's analysis of the density", "program": "our DFT code", "known_error": "In our tests on over 100 crystals, our DFT code's and VASP's mean charges of an element differed by 0.01 e in the median, and by about 0.3 e at most, in perchlorates, where our DFT code's match a calculation with all the electrons."}, "notes": ["Sites are numbered by element in the order of the structure's list, and are given only where an element's atoms differ by 0.05 e or more.", "A Bader charge is not an oxidation state: in a salt it's usually smaller, and in an alloy it also counts how the atoms share the space.", "Our own script averages the atoms' charges, and gives any maximum of the density on a bond between two like atoms of a non-metal or metalloid to those atoms.", "Electrons between the atoms, as in an electride, count as an atom's unless the density has a maximum there."], "values": {"mean_charges_e": {"Ni": -0.09, "Si": 0.53, "P": -0.36}, "charges_of_unlike_sites_e": {"Ni1": -0.1, "Ni2": 0.06, "Ni3": -0.15}, "mean_basin_volumes_Å3": {"Ni": 10.6, "Si": 10.3, "P": 12.6}}, "structure": {"cell": {"a": 3.627, "b": 6.343, "c": 10.289}, "sites": [["Ni", "4g", 0, 0.3112, 0], ["Ni", "4i", 0, 0, 0.137], ["Ni", "8l", 0, 0.2264, 0.3394], ["Si", "4j", 0.5, 0, 0.3111], ["P", "2b", 0, 0.5, 0.5]], "relaxed_in": "r²SCAN", "starting_structure": "a calculated one from the Alexandria database"}, "ground_state": {"method": "r²SCAN", "program": "our DFT code", "energy_above_hull_meV_per_atom": 91, "magnetic_order": "none"}, "notes_on_the_results": {"notes": ["The remaining notes are on the crystal's structure and ground state.", "Another structure of this formula, one from Alexandria in space group C2/m, lies 50 meV per atom below the crystal."]}, "run_times": {"this_property": ["Our DFT code, r²SCAN single point with Bader charges (11 atoms, 768 k-points): 1.7 min on 4 vCPUs (Intel Xeon)."]}}